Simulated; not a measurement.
{"material": "amorphous La₇₉Si₂₁ oxynitride with 41% N", "family": "amorphous high-κ oxides", "design": {"base": "La", "second": "Si", "second_percent": 21, "third": null, "third_percent": 0, "fourth": null, "fourth_percent": 0, "nitrogen": 41}, "nominal_atomic_percent": {"La": 33.88, "N": 23.42, "O": 33.7, "Si": 9.01}, "method": "One cell of this glass, which learned potentials quenched from the melt and DFT then relaxed. One cell's values scatter about the glass's. Springs kept the hot anions from pairing. So fast a quench leaves more disorder than a real glass has, and the composition may really crystallise or unmix. VASP then calculated the cells in r²SCAN+rVV10 at one k-point, without spin. A cell counts as relaxed if no force is over 0.15 eV/Å. A learned potential proposes how the ions follow a strain or a field, and directions in which it slides are pinned. That can leave one cell's modulus a fifth too high. The moduli are Voigt's averages, an upper bound. Neighbours are counted within 1.32 times the cation's usual distance to its three nearest anions, and their means are over the cations. The mean bond length averages each kind of bond's median. The formation energy is from the elements' crystals and molecules, whose runs had their own cutoff and k-meshes, with no correction. The electrons' responses are plain r²SCAN's. The spectrum is of independent electrons on a finer mesh, with the empty bands raised by HSE06's shift. Tauc's line is fitted where α is 30,000 to 200,000 per cm, and no gap is given where it ends well below the cells' lowest transitions. The index is at 633 nm, from ε∞ in a finite field, with that spectrum's dispersion.", "check_against_measurements": {"summary": "Against measurements on dense films and bulk glasses of oxides and oxynitrides, this method's mean error, and its root-mean-square error in a change, were: density 1% low and 5% (45 cases); Young's modulus 18% low and 21% (29 cases); index 1% high and 3% (34 cases); dielectric constant κ 3% low and 37% (76 cases); Tauc gap 13% low and 23% (31 cases, and 1 with no value). Over amorphous materials of all sorts, they were 1% high and 2% for 50 bond lengths, and 1% high and 13% for 53 coordination numbers. No formation energy or thermal conductivity was compared.", "properties": {"density": {"bar": "met", "least_change_taken_as_resolved": "12%"}, "Young's modulus": {"bar": "missed, with an error in a change of 21% (23% among films), against a bar of 11% and 64% for predicting no change", "least_change_taken_as_resolved": "26%"}, "refractive index": {"bar": "missed, with an error in a change of 4.1% among films, against a bar of 3.5% and 19% for predicting no change", "least_change_taken_as_resolved": "7%"}, "dielectric constant κ": {"bar": "missed, with an error in a change of 37% (45% among films), against a bar of 15% and 90% for predicting no change", "least_change_taken_as_resolved": "57%"}, "Tauc gap": {"bar": "missed, with an error in a change of 23%, against a bar of 9% and 39% for predicting no change", "least_change_taken_as_resolved": "26%"}, "mean bond length": {"bar": "missed, with an error in a change of 2.7% among films, against a bar of 2% and 22% for predicting no change", "least_change_taken_as_resolved": "4%"}, "mean coordination number": {"bar": "missed, with an error in a change of 13% (15% among films), against a bar of 10% and 69% for predicting no change", "least_change_taken_as_resolved": "17%"}}}, "known_limit": "In the comparison with measurements, five of nine films with much La or Zr had a calculated κ of 1.6 to 1.8 times the measured one, though two of LaLuO₃ had a third too little. So a rise in κ that comes from adding either may not be real.", "atoms_in_the_cell": {"La": 33, "N": 23, "O": 33, "Si": 9}, "density_g_per_cm3": 5.918, "youngs_modulus_gpa": 86.145, "mean_coordination": 5.952, "mean_bond_length_angstrom": 2.412, "formation_energy_ev_per_atom": -2.691, "static_dielectric_constant": 27.526, "refractive_index": 2.295, "tauc_gap_ev": 3.11, "bulk_modulus_gpa": 85.651, "shear_modulus_gpa": 32.328, "electronic_dielectric_constant": 4.96, "hse06_gap_between_levels_at_gamma_ev": 2.962, "failures": [], "structure_from_the_learned_potential": {"cubic_cell_side_angstrom": 11.713, "positions_angstrom": {"La": [[5.142, 0.698, 4.225], [10.22, 9.651, 0.272], [2.077, 2.047, 2.103], [3.762, 2.112, 7.724], [2.99, 5.512, 1.235], [1.997, 10.973, 8.629], [9.675, 10.63, 7.386], [1.924, 8.134, 10.824], [0.022, 6.889, 7.995], [5.328, 8.469, 11.491], [9.264, 7.297, 5.39], [6.228, 9.529, 6.419], [4.905, 7.832, 3.572], [10.628, 5.502, 11.125], [0.833, 5.31, 4.495], [9.85, 0.908, 2.409], [11.517, 9.964, 4.167], [7.93, 7.521, 9.124], [6.532, 4.389, 6.19], [4.471, 1.049, 11.351], [9.799, 3.906, 7.952], [11.103, 0.883, 10.208], [6.98, 1.297, 8.08], [5.625, 4.615, 10.2], [7.555, 6.292, 1.574], [9.338, 3.695, 4.254], [4.007, 6.824, 8.1], [8.375, 2.52, 11.174], [5.651, 3.648, 2.576], [1.686, 3.824, 10.134], [7.525, 10.109, 3.049], [2.258, 8.766, 6.005], [0.515, 1.332, 5.73]], "N": [[1.397, 10.921, 5.735], [0.833, 6.233, 10.247], [8.88, 9.595, 10.015], [2.063, 3.466, 5.954], [8.85, 0.567, 9.186], [4.848, 3.025, 5.348], [10.634, 5.251, 2.451], [6.401, 11.239, 10.249], [10.34, 5.153, 5.756], [7.629, 1.168, 3.644], [8.192, 2.561, 6.16], [0.743, 10.414, 10.823], [3.299, 4.445, 8.341], [4.686, 11.388, 7.856], [1.898, 6.219, 6.532], [1.115, 9.843, 1.887], [11.643, 2.777, 3.28], [10.065, 0.484, 5.03], [9.776, 6.044, 9.021], [7.562, 11.47, 6.155], [8.831, 0.067, 0.152], [3.042, 4.172, 3.309], [0.936, 7.04, 1.634]], "O": [[3.985, 6.743, 10.615], [5.219, 5.959, 2.022], [9.766, 10.229, 2.587], [2.029, 8.566, 8.454], [2.271, 8.108, 3.761], [9.899, 3.069, 1.199], [6.139, 5.875, 8.084], [3.635, 3.618, 0.025], [3.344, 8.17, 1.391], [9.896, 7.376, 1.06], [8.289, 8.615, 7.077], [2.653, 0.133, 0.701], [0.592, 4.307, 8.009], [4.488, 7.938, 5.942], [2.807, 1.605, 4.292], [5.648, 8.919, 8.876], [2.25, 1.539, 9.484], [10.864, 7.646, 3.613], [7.684, 3.483, 9.181], [6.555, 8.487, 1.709], [0.767, 3.882, 0.848], [3.915, 10.294, 10.285], [11.626, 0.327, 8.045], [7.306, 8.194, 4.368], [6.892, 3.977, 0.564], [4.775, 1.547, 2.036], [6.893, 6.696, 11.153], [0.15, 0.518, 1.014], [11.064, 8.667, 6.254], [5.201, 2.36, 9.501], [10.643, 3.206, 10.144], [7.286, 4.896, 3.96], [5.31, 10.139, 4.059]], "Si": [[1.241, 11.02, 0.65], [11.233, 3.74, 1.932], [5.195, 10.503, 9.225], [8.368, 0.992, 5.242], [1.884, 8.378, 2.186], [8.163, 11.137, 10.356], [3.235, 3.196, 4.729], [2.012, 4.642, 7.194], [11.031, 6.875, 2.187]]}}, "structure_relaxed_by_dft": {"cubic_cell_side_angstrom": 11.686, "positions_angstrom": {"La": [[5.075, 0.687, 4.224], [10.185, 9.65, 0.283], [2.104, 2.063, 2.078], [3.717, 2.125, 7.709], [3.018, 5.477, 1.224], [2.017, 10.96, 8.699], [9.686, 10.615, 7.376], [1.856, 8.115, 10.85], [0.01, 6.885, 7.958], [5.286, 8.388, 11.484], [9.22, 7.26, 5.381], [6.208, 9.518, 6.404], [4.903, 7.792, 3.594], [10.465, 5.462, 11.047], [0.862, 5.359, 4.446], [9.808, 0.913, 2.405], [11.48, 9.905, 4.124], [7.894, 7.52, 9.083], [6.521, 4.398, 6.191], [4.399, 1.076, 11.29], [9.803, 3.862, 7.902], [11.092, 0.918, 10.203], [6.962, 1.308, 8.07], [5.652, 4.614, 10.185], [7.575, 6.303, 1.619], [9.339, 3.694, 4.24], [3.978, 6.819, 8.08], [8.332, 2.464, 11.148], [5.665, 3.614, 2.574], [1.668, 3.877, 10.113], [7.482, 10.126, 3.022], [2.272, 8.847, 6.035], [0.511, 1.35, 5.689]], "N": [[1.385, 10.922, 5.585], [0.729, 6.245, 10.262], [8.899, 9.593, 9.955], [2.06, 3.479, 5.926], [8.854, 0.605, 9.164], [4.852, 3.018, 5.343], [10.495, 5.201, 2.361], [6.413, 11.239, 10.175], [10.334, 5.129, 5.719], [7.566, 1.133, 3.64], [8.163, 2.572, 6.135], [0.763, 10.443, 10.757], [3.287, 4.445, 8.316], [4.622, 11.343, 7.855], [1.897, 6.24, 6.502], [1.034, 9.654, 1.738], [11.622, 2.785, 3.26], [10.033, 0.519, 5.009], [9.704, 6.015, 8.918], [7.558, 11.452, 6.181], [8.773, 0.058, 0.164], [3.082, 4.193, 3.304], [0.995, 6.868, 1.795]], "O": [[3.942, 6.672, 10.603], [5.255, 5.952, 2.004], [9.726, 10.205, 2.586], [2.008, 8.55, 8.495], [2.24, 8.182, 3.811], [9.94, 2.985, 1.091], [6.126, 5.883, 8.073], [3.628, 3.519, 0.076], [3.348, 8.102, 1.443], [9.95, 7.385, 1.014], [8.267, 8.61, 7.047], [2.655, 0.072, 0.787], [0.597, 4.316, 7.977], [4.498, 7.904, 5.934], [2.802, 1.638, 4.272], [5.627, 8.886, 8.874], [2.306, 1.552, 9.58], [10.795, 7.575, 3.597], [7.674, 3.497, 9.174], [6.556, 8.5, 1.676], [0.791, 3.878, 0.843], [3.923, 10.268, 10.318], [11.646, 0.362, 8.04], [7.286, 8.153, 4.322], [6.924, 3.962, 0.583], [4.741, 1.537, 2.024], [6.924, 6.678, 11.131], [0.14, 0.446, 1.081], [11.049, 8.666, 6.221], [5.192, 2.382, 9.453], [10.703, 3.226, 10.067], [7.291, 4.931, 3.975], [5.288, 10.102, 4.091]], "Si": [[1.243, 10.956, 0.649], [11.203, 3.717, 1.894], [5.181, 10.478, 9.223], [8.327, 0.998, 5.229], [1.875, 8.286, 2.215], [8.16, 11.122, 10.311], [3.247, 3.221, 4.722], [2.013, 4.658, 7.156], [11.009, 6.8, 2.17]]}}, "run_times": ["melt and quench on the learned potential PET-MAD-S 1.6 (with VASP's single points, to correct its pressure), 6 runs (98 to 100 atoms): 7,148 to 7,964 s each on 4 vCPUs (AMD EPYC).", "r²SCAN+rVV10 relaxation in VASP, 6 runs (98 to 100 atoms): 1,236 to 3,608 s each on 16 vCPUs (AMD EPYC).", "r²SCAN response to a field in VASP, 4 runs (98 atoms): 2,715 to 6,671 s each on 16 vCPUs (AMD EPYC, Intel Xeon).", "r²SCAN+rVV10 force constants in VASP, 4 runs (98 atoms): 1,264 to 3,011 s each on 16 vCPUs (AMD EPYC, Intel Xeon).", "r²SCAN+rVV10 elastic constants in VASP, 6 runs (98 to 100 atoms): 2,216 to 4,526 s each on 16 vCPUs (AMD EPYC, Intel Xeon).", "HSE06 levels in VASP, 4 runs (98 atoms): 466 to 678 s each on 16 vCPUs (AMD EPYC).", "r²SCAN optical spectrum in VASP, 4 runs (98 atoms): 1,289 to 1,708 s each on 16 vCPUs (AMD EPYC, Intel Xeon).", "r²SCAN response to a field in VASP (again, by damped steps, as the Born charges had missed their sum rule) (98 atoms): 5,976 s on 16 vCPUs (AMD EPYC)."]}